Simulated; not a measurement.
{"formula": "Fr2PdTe2", "space_group": "Immm", "property": "refractive index and optical absorption", "method": {"name": "r²SCAN+rVV10 by independent particles, moved to HSE06's gap, without excitons, local fields, phonons or spin–orbit coupling", "program": "dft", "known_error": "In our tests on 54 crystals with direct gaps over 1.2 eV, it missed the refractive index measured below the gap by 3% on average, while Abbe numbers were about a quarter too high, and absorption near the edge was often only half the measured."}, "notes": ["If p, d or f levels of Te form a band edge, spin–orbit coupling mixes them, which can brighten a weak or forbidden transition, though not one that parity forbids.", "The onsets share the error of HSE06's gap. In our tests on nine compounds of Pd, Pt or Ir without moments, none an oxide, fluoride or chloride, HSE06 missed the measured gap by 0.3 eV on average, either way.", "Coordinates of k are in the reciprocal axes of the conventional cell.", "The remaining notes are on the crystal's structure and ground state.", "Nearly all the compounds of Fr from which the hull is built are copies of like elements' compounds, so a missing competing phase is likelier than usual.", "Without spin–orbit coupling, a narrow gap in r²SCAN+rVV10 of a compound of Sb, Te, Hg or Tl can be too wide as well as too narrow."], "caution": "Some of these results are doubtful; see the notes after them.", "values": {"refractive_index_at_long_wavelengths": 2.63, "electronic_permittivity": 6.92, "refractive_index_at_589_nm": 3.76, "refractive_index_at_589_nm_by_polarisation": {"along a": 5.09, "along b": 3.23, "along c": 2.47}, "birefringence_at_long_wavelengths": 0.817, "birefringence_at_589_nm": 2.622, "abbe_number": null, "onset_of_direct_absorption_at_1_per_μm_eV": 2.08, "onset_above_band_gap_eV": 0.81, "onset_of_direct_absorption_at_10_per_μm_eV": 2.18, "direct_absorption_at_589_nm_per_μm": 1.7, "efficiency_of_an_ideal_solar_cell_0.5_μm_thick_by_direct_absorption_percent": 11.5}, "structure": {"cell": {"a": 4.092, "b": 8.4, "c": 11.405}, "sites": [["Fr", "4i", 0, 0, 0.3044], ["Pd", "2b", 0, 0.5, 0.5], ["Te", "4g", 0, 0.2044, 0]], "relaxed_in": "r²SCAN+rVV10", "starting_structure": "a guess, made by putting other elements into another crystal's structure, with its cell estimated from like compounds, by learned potentials and a fit to DFT's volumes"}, "ground_state": {"method": "r²SCAN+rVV10", "program": "dft", "energy_above_hull_meV_per_atom": 0, "magnetic_order": "none"}, "notes_on_the_results": {"notes": ["Every transition is moved up by 0.50 eV, which makes the least direct gap 2.01 eV, as in HSE06. The band gap in HSE06 is 1.27 eV, and without phonons nothing is absorbed between the two.", "The transition across r²SCAN+rVV10's least direct gap, at a point near k = (0.22, 0.38, 0), is weak: its Kane energy 2|p|²/m is 0.01 eV, as a mean over polarisations (0.00 along a, 0.00 along b and 0.03 along c). The first transition at that point whose mean Kane energy is 1 eV or more lies 0.39 eV higher.", "The polarisations' onsets lie close together: their spread, from where one reaches 1 per μm to where all do, is 0.08 eV.", "Up to 9 eV, the mean ε₂, smoothed by 0.1 eV, has peaks of 12 at 2.4 eV, 6.1 at 5.1 eV and 4.8 at 6.5 eV.", "Light of 589 nm lies above the direct gap, so the index there is the real part of a complex one, which we haven't tested and which can change fast with the wavelength. The mean index doesn't rise from 656 nm to 486, where it is 3.20 and 2.48, so it has no Abbe number.", "Sunlight (AM1.5G) offers 36.6 mA/cm² above the band gap of 1.27 eV, of which a film 500 nm thick on a mirror, with no reflection at its front, absorbs 13.2 by direct transitions. With only the radiative loss of a perfect absorber with that gap, a film's efficiency would be 11.5%. With so indirect a gap a real film also absorbs with a phonon's help, as silicon does, and could be far more efficient.", "Spin–orbit coupling, which is left out, narrows the least direct gap by 0.06 eV, and may move the onsets by as much."]}, "run_times": {"this_property": ["HSE06 single point with band energies (5 atoms, 135 k-points, bands at 9 k-points): 15 s on 16 vCPUs (AMD EPYC).", "HSE06 single point (5 atoms, 135 k-points): 16 s on 16 vCPUs (Intel Xeon).", "r²SCAN+rVV10 single point with independent-particle optics, 2 runs (5 atoms, 189 k-points): 30 s (1 k-point for the optics, 17 empty bands) and 2.9 min (39 empty bands, k·p interpolation between the k-points) on 4 vCPUs (AMD EPYC).", "Together these used 22 vCPU-minutes."]}}